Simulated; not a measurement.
{"formula": "LiNb6Cl19", "space_group": "Pmma", "property": "point defect", "of": {"defect": "Cl vacancy", "site": ["Cl", "2f", 0.25, 0.5, 0.5806]}, "method": {"name": "HSE06 supercell at one k-point, with the atoms held where r²SCAN+rVV10 left them after a search in PBEsol, and corrected for its size", "program": "VASP 6.6.1, with our DFT code for the band gap and the permittivities, and pydefect 0.10.1 for the correction", "known_error": "Seven anion vacancies' levels were 0.5 eV from measured ones on average."}, "notes": ["Charges from +3 to −1 were calculated, in a supercell of 104 atoms whose images lie 9.3 Å apart. There, at one mean-value k-point, away from Γ, VASP relaxed twelve defect structures with PBEsol, and then, with r²SCAN+rVV10, the best at each charge that the defect held. A relaxation stops, often at its first step in the second functional, once it is predicted to gain under 4 meV more in the first or 8 meV in the second, and that gain is counted. One that runs out of steps may have up to 50 meV left. The size correction (after Kumagai and Oba) uses a static permittivity of 4.1 to 7.5 by axis. Of three sites it is on the one that is lowest at a charge of +1, by 0.77 and 1.18 eV in PBEsol. Its other charges were started only there, and on another site its levels may differ. Of the eight sites that Cl has, only three were calculated."], "caution": "Some of these results are doubtful; see the notes after them.", "values": {"stable_charges": null, "transition_levels": null}, "structure": {"cell": {"a": 28.051, "b": 6.772, "c": 6.411}, "sites": [["Li", "2a", 0, 0, 0], ["Nb", "4j", 0.1893, 0.5, 0.2832], ["Nb", "8l", 0.1057, 0.2879, 0.1561], ["Cl", "2f", 0.25, 0.5, 0.5806], ["Cl", "4i", 0.0557, 0, 0.3099], ["Cl", "4i", 0.1534, 0, 0.0119], ["Cl", "4j", 0.0505, 0.5, 0.3373], ["Cl", "4j", 0.1547, 0.5, 0.9345], ["Cl", "4k", 0.25, 0.2619, 0.1356], ["Cl", "8l", 0.0552, 0.2539, 0.8573], ["Cl", "8l", 0.1507, 0.2456, 0.4795]], "relaxed_in": "r²SCAN+rVV10", "starting_structure": "a measured one from the Crystallography Open Database"}, "ground_state": {"method": "r²SCAN+rVV10", "program": "our DFT code", "energy_above_hull_meV_per_atom": 0, "magnetic_order": "none"}, "notes_on_the_results": {"notes": ["VASP then ran HSE06 on three of the defect's structures and on the perfect cell, with the atoms held. Those are the states that were stable in r²SCAN or might become so, and the hybrid hasn't tested any other charge. The valence-band top is the perfect cell's highest level, moved by r²SCAN's step from its k-point to the true top, and the gap of 1.7 eV is HSE06's by our DFT code.", "Its levels in HSE06 aren't settled, since not every run finished soundly.", "Counting from the valence-band top, the study from r²SCAN+rVV10's energies, in the same gap, has (+1/0) at 0.95 eV; (0/−1) at 1.41 eV. Not all of that study's levels are settled.", "These further numbers aren't settled. HSE06 has only a state at a charge of +1, and so no level.", "The remaining notes are on the crystal's structure and ground state.", "At its size, the gap in r²SCAN+rVV10 is typically 20 to 40% too narrow, by our tests, and can be under half the real one."]}, "run_times": {"this_property": ["Our DFT code, r²SCAN single point, 2 runs (52 atoms): 12 s (12 k-points) and 36 s (32 k-points) on 16 vCPUs (AMD EPYC).", "Our DFT code, r²SCAN single point with band energies, 4 runs (52 atoms): from 22 s (25 k-points, bands at 4 k-points) to 43 s (24 k-points, bands at 62 k-points) on 16 vCPUs, summing to 2.3 min.", "Our DFT code, HSE06 single point with band energies (52 atoms, 9 k-points, bands at 2 k-points): 10 min on 32 vCPUs (Intel Xeon).", "Our DFT code, r²SCAN DFPT Γ-point phonons, permittivity and Born charges with their ground state (52 atoms, 24 k-points, further k-points of its own for the field's response): 15 min on 16 vCPUs (Intel Xeon).", "pydefect, finite-size charge corrections, 13 runs: 2 to 4 s each on 4 vCPUs, summing to 40 s.", "Its runs, timed or not, include those on the perfect crystal, and the semilocal search for the defect's structures."]}}